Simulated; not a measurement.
{"series": "Loss of L from Hf(NMe2)4L as a neutral molecule, in the gas", "what_changes": "the ligand L", "about": "These values are gathered from the members' own records, and the series may have further members that aren't given here. A pair of members is compared in the methods that have both. The methods disagree on it if two put it in opposite orders, each by more than any stated margin, and it's otherwise too close to tell if one is within that margin. Signs are counted likewise. A percentage is null where the mean size is within the margin. Agreement between methods doesn't show that they're right.", "quantities": [{"quantity": "the reaction's enthalpy at 298 K, in kJ/mol", "methods_and_checks": ["Single points, in Gaussian bases, on PBE0-D3(BJ) structures, with shared vibrational and spin–orbit terms. CCSD(T) is in a triple-zeta basis, with MP2's correction to quadruple zeta. A member may never have been made. The check that follows covers only the members that are marked as within it. On 25 measured binding enthalpies of neutral ligands (mostly CO on transition metals, and amines and ethers on group 13), ωB97M-V is off by a mean of 13 kJ/mol (12%), and misses the marks that were set beforehand."], "members": [{"member": "Hf(NMe2)4(C2H4) (L = C2H4, ethylene)", "note": "In the lowest form found, C2H4 is only loosely held, over 1.3 times the sum of the covalent radii from the centre.", "ωB97M-V": 12.7, "PBE0-D3(BJ)": 13.1, "r²SCAN-D4": 10.9, "ωB97M(2)": 11.6, "CCSD(T)": 12.5}, {"member": "Hf(NMe2)4(CO) (L = CO, carbonyl)", "ωB97M-V": 9.4, "PBE0-D3(BJ)": 19.0, "r²SCAN-D4": 27.5, "ωB97M(2)": 12.2, "CCSD(T)": 9.8}, {"member": "Hf(NMe2)4(PH3) (L = PH3, phosphine)", "ωB97M-V": 15.6, "PBE0-D3(BJ)": 20.4, "r²SCAN-D4": 17.6, "ωB97M(2)": 17.2, "CCSD(T)": 15.9}, {"member": "Hf(NMe2)4(PMe3) (L = PMe3, trimethylphosphine)", "ωB97M-V": 49.8, "PBE0-D3(BJ)": 53.5, "r²SCAN-D4": 47.9, "ωB97M(2)": 50.2}, {"member": "Hf(NMe2)4(AsH3) (L = AsH3, arsine)", "note": "In the lowest form found, AsH3 is only loosely held, over 1.3 times the sum of the covalent radii from the centre.", "ωB97M-V": 14.8, "PBE0-D3(BJ)": 15.7, "r²SCAN-D4": 11.1, "ωB97M(2)": 13.4, "CCSD(T)": 15.1}, {"member": "Hf(NMe2)4(NH3) (L = NH3, ammine)", "ωB97M-V": 44.2, "PBE0-D3(BJ)": 40.5, "r²SCAN-D4": 40.9, "ωB97M(2)": 42.8, "CCSD(T)": 43.4}, {"member": "Hf(NMe2)4(NHMe2) (L = NHMe2, dimethylamine)", "ωB97M-V": 63.0, "PBE0-D3(BJ)": 54.5, "r²SCAN-D4": 54.8, "ωB97M(2)": 62.4}, {"member": "Hf(NMe2)4(NMe3) (L = NMe3, trimethylamine)", "ωB97M-V": 44.8, "PBE0-D3(BJ)": 36.1, "r²SCAN-D4": 34.9, "ωB97M(2)": 44.2}, {"member": "Hf(NMe2)4(py) (L = py, pyridine)", "ωB97M-V": 60.7, "PBE0-D3(BJ)": 55.9, "r²SCAN-D4": 57.8, "ωB97M(2)": 62.2}, {"member": "Hf(NMe2)4(NCMe) (L = NCMe, acetonitrile)", "ωB97M-V": 28.0, "PBE0-D3(BJ)": 26.1, "r²SCAN-D4": 29.2, "ωB97M(2)": 29.0, "CCSD(T)": 28.6}, {"member": "Hf(NMe2)4(OH2) (L = OH2, aqua)", "note": "By the learned potential, Hf(NMe2)4(OH2) has a rearranged form, with 1 O–H bond broken and 1 N–H bond formed, that is about 74 kJ/mol lower. The values are for the intact form.", "ωB97M-V": 31.7, "PBE0-D3(BJ)": 27.4, "r²SCAN-D4": 31.2, "ωB97M(2)": 30.4, "CCSD(T)": 30.1}, {"member": "Hf(NMe2)4(OMe2) (L = OMe2, dimethyl ether)", "ωB97M-V": 46.6, "PBE0-D3(BJ)": 35.5, "r²SCAN-D4": 38.8, "ωB97M(2)": 45.6}, {"member": "Hf(NMe2)4(thf) (L = thf, tetrahydrofuran)", "ωB97M-V": 56.7, "PBE0-D3(BJ)": 44.7, "r²SCAN-D4": 47.2, "ωB97M(2)": 55.0}, {"member": "Hf(NMe2)4(SMe2) (L = SMe2, dimethyl sulfide)", "ωB97M-V": 41.4, "PBE0-D3(BJ)": 39.4, "r²SCAN-D4": 36.7, "ωB97M(2)": 41.8}], "agreement": {"margin": 4.0, "all methods": {"on_each_member's_sign": {"agree": 14, "disagree": 0}, "on_each_pair's_order": {"agree": 69, "disagree": 3, "too_close_to_tell": 19}}, "PBE0-D3(BJ) against ωB97M-V": {"on_each_member's_sign": {"agree": 14, "disagree": 0}, "on_each_pair's_order": {"agree": 72, "disagree": 1, "too_close_to_tell": 18}, "mean_difference": -2.69, "mean_absolute_difference_as_percent_of_the_mean_size": 14.7, "mean_absolute_difference_in_changes_between_members_as_percent_of_their_mean_size": 33.8}, "r²SCAN-D4 against ωB97M-V": {"on_each_member's_sign": {"agree": 14, "disagree": 0}, "on_each_pair's_order": {"agree": 71, "disagree": 2, "too_close_to_tell": 18}, "mean_difference": -2.35, "mean_absolute_difference_as_percent_of_the_mean_size": 14.5, "mean_absolute_difference_in_changes_between_members_as_percent_of_their_mean_size": 32.7}, "ωB97M(2) against ωB97M-V": {"on_each_member's_sign": {"agree": 14, "disagree": 0}, "on_each_pair's_order": {"agree": 76, "disagree": 0, "too_close_to_tell": 15}, "mean_difference": -0.1, "mean_absolute_difference_as_percent_of_the_mean_size": 3.2, "mean_absolute_difference_in_changes_between_members_as_percent_of_their_mean_size": 7.4}, "CCSD(T) against ωB97M-V": {"on_each_member's_sign": {"agree": 7, "disagree": 0}, "on_each_pair's_order": {"agree": 16, "disagree": 0, "too_close_to_tell": 5}, "mean_difference": -0.143, "mean_absolute_difference_as_percent_of_the_mean_size": 2.7, "mean_absolute_difference_in_changes_between_members_as_percent_of_their_mean_size": 6.1}}}, {"quantity": "the length of the bond that breaks, in Å", "methods_and_checks": ["Relaxed in PBE0-D3(BJ), in the DFT code. On 33 measured gas-phase bond lengths, PBE0-D3(BJ) is off by a mean of 0.009 Å (0.5%), and passes the marks that were set beforehand."], "members": [{"member": "Hf(NMe2)4(CO) (L = CO, carbonyl)", "PBE0-D3(BJ)": 2.548}, {"member": "Hf(NMe2)4(PH3) (L = PH3, phosphine)", "PBE0-D3(BJ)": 2.984}, {"member": "Hf(NMe2)4(PMe3) (L = PMe3, trimethylphosphine)", "PBE0-D3(BJ)": 2.914}, {"member": "Hf(NMe2)4(NH3) (L = NH3, ammine)", "PBE0-D3(BJ)": 2.517}, {"member": "Hf(NMe2)4(NHMe2) (L = NHMe2, dimethylamine)", "PBE0-D3(BJ)": 2.528}, {"member": "Hf(NMe2)4(NMe3) (L = NMe3, trimethylamine)", "PBE0-D3(BJ)": 2.636}, {"member": "Hf(NMe2)4(py) (L = py, pyridine)", "PBE0-D3(BJ)": 2.507}, {"member": "Hf(NMe2)4(NCMe) (L = NCMe, acetonitrile)", "PBE0-D3(BJ)": 2.487}, {"member": "Hf(NMe2)4(OH2) (L = OH2, aqua)", "PBE0-D3(BJ)": 2.549}, {"member": "Hf(NMe2)4(OMe2) (L = OMe2, dimethyl ether)", "PBE0-D3(BJ)": 2.504}, {"member": "Hf(NMe2)4(thf) (L = thf, tetrahydrofuran)", "PBE0-D3(BJ)": 2.464}, {"member": "Hf(NMe2)4(SMe2) (L = SMe2, dimethyl sulfide)", "PBE0-D3(BJ)": 2.922}]}]}